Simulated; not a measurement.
{"formula": "Zr2Pt3CuSi4", "space_group": "P-4m2", "property": "plasma frequency and Fermi velocity", "method": {"name": "r²SCAN", "program": "The DFT code and BoltzTraP2 26.3.1", "known_error": "In our tests on 28 metals, its plasma frequencies missed the measured ones by 13% in the median and were mostly too high, most of all in the magnets Fe and FeSn, at 1.7 and 2.6 times the measured."}, "notes": ["BoltzTraP2 interpolated the bands from 140 irreducible k-points. The sums over the Fermi surface are at 300 K, without spin–orbit coupling. The plasma frequency is Drude's, unscreened. All electrons are taken to have one mean free path λ, which isn't calculated. Correlations that make electrons heavier are left out."], "values": {"plasma_frequency_eV": 3.24, "rms_fermi_velocity_1e5_m_per_s": 4.63, "resistivity_times_mean_free_path_1e-16_ohm_m2": 23.0, "lowest_plasma_frequency_eV": 1.94, "highest_plasma_frequency_eV": 3.72, "resistivity_times_mean_free_path_along_best_axis_1e-16_ohm_m2": 17.9, "resistivity_times_mean_free_path_along_worst_axis_1e-16_ohm_m2": 53.6}, "structure": {"cell": {"a": 3.851, "c": 10.625}, "sites": [["Zr", "2g", 0, 0.5, 0.2255], ["Pt", "1a", 0, 0, 0], ["Pt", "2g", 0, 0.5, 0.6396], ["Cu", "1b", 0.5, 0.5, 0], ["Si", "1c", 0.5, 0.5, 0.5], ["Si", "1d", 0, 0, 0.5], ["Si", "2g", 0, 0.5, 0.8623]], "relaxed_in": "r²SCAN", "starting_structure": "a calculated one from the Alexandria database"}, "ground_state": {"method": "r²SCAN", "program": "dft", "energy_above_hull_meV_per_atom": 9, "magnetic_order": "none"}, "notes_on_the_results": {"notes": ["The plasma frequency is 3.72 eV in the ab plane and 1.94 along c, with a root mean square of 3.24. On their own k-mesh, these sums have 0.30 states per eV and atom at the Fermi level.", "The resistivity times λ is 17.9 × 10⁻¹⁶ Ω m² in the ab plane and 53.6 along c, with a harmonic mean of 23.0."]}, "run_times": {"this_property": ["r²SCAN single point with band energies (10 atoms, 294 k-points, bands at 56 k-points): 24 s on 4 vCPUs (AMD EPYC).", "r²SCAN single point with band energies, 2 runs (10 atoms, 294 k-points): 13 s (bands at 140 k-points) and 24 s (bands at 320 k-points) on 16 vCPUs (AMD EPYC).", "BoltzTraP2, band interpolation and Boltzmann transport, 2 runs (10 atoms): 3 s (4 bands, 56 irreducible k-points) and 4 s (5 bands, 140 irreducible k-points) on 4 vCPUs (AMD EPYC).", "Together these used 12 vCPU-minutes."]}}